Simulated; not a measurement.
{"what": "the N 1s, Hf 4f, Ti 2p and O 1s XPS lines at a defect", "defect": "N in place of O", "place": "1.7 Å from the electrode's outer plane at interface 1", "stack": "monoclinic HfO₂(001) between Ti₃AlC(001) electrodes", "series": ["XPS lines: Impurities in place of O at interface 1, in a stack of monoclinic HfO₂(001) between Ti₃AlC(001) electrodes, by the element", "XPS lines: N in place of O at the interface, for monoclinic HfO₂ between electrodes, by the electrode"], "model": "The clean cell has 276 atoms and an area of 132 Å², with sides of 11.5 and 11.6 Å. It repeats the electrode and the oxide with no vacuum, so it's a shorted capacitor with two interfaces, whose outer planes of metal are 18.8 Å apart. The electrode is 5 atomic planes of cubic antiperovskite Ti₃AlC(001), ending in its planes of Ti and Al, as a stand-in for TiAlC. It's strained by −1.7% and −3.0% in the plane, to fit the oxide, which has r²SCAN's lattice. The oxide has its exact formula, with no further oxygen for the electrode. From interface 1 to 2, its planes of 10 cations have 10, 20, 20, 20, 20, 20 and 10 O atoms before, between and after them. The learned potential PET-MAD annealed its faces from 2200 K, with springs that kept the electrode whole and the layers from mixing. r²SCAN took the lowest of 2 such stacks, tried 14 local disturbances on it (none of the last round lowered it by over 0.06 eV), and relaxed its atoms and period. It is one model, and a real interface has many structures.", "method": "XPS binding energies by ΔSCF in VASP 6.6.1, with plane waves to 420 eV and PAW potentials, in the meta-GGA r²SCAN, the meta-GGA LAK and the GGA PBEsol, each self-consistent. A binding energy is the total energy with one core electron taken from one atom, less the ground state's, with the atoms held. The valence electrons relax about the hole. The hole is spherical and has no spin, and the other core electrons are frozen, so there are no multiplets, spin–orbit splittings, satellites or widths. The structures were relaxed beforehand in our DFT code's r²SCAN. The runs have the one k-point (¼, ¼, 0), 0.2 eV of Gaussian smearing and no spin. The electron goes to the Fermi level, so the cell stays neutral. The hole's periodic images are removed by this study's own model of a Gaussian charge between grounded plates, with the oxide's calculated optical permittivity. The metal's electrons screen the hole, partly on its own atom, whose gain is counted in the bands within about 1 eV of the Fermi level. Holes are made only in the metal and within about 5.5 Å of it, since in so small a cell a further one and its images can pull the oxide's conduction band down to the Fermi level. The defect has the lowest form that a search found near its site, from starts that were built by rule or proposed by learned potentials. It's named as it was built, and its bonds show what it became. Only a few of the added and near atoms have a hole. Most near ones were picked for a bond to an added atom or for the largest change of their potential in our DFT code, so they aren't typical. The Fermi level sets its charge. Its own images are removed by that model too, with the static permittivity and a charge that is fitted to the far atoms' levels. The PAW files are Al_GW, C, Hf_sv_GW, N, O and Ti_sv. Where mixing didn't settle, a run went on by direct minimisation, and any error from FEXCP is that first try's.", "known_errors": "Against measurements, this study's HSE06 values (r²SCAN's at metals) were off on average by 0.32 eV (28.4%) in 55 shifts of atoms at interfaces or defects (with the right sign in 50 of the 51 of 0.3 eV or more), 0.33 eV (12.1%) in 16 shifts between layers (with the right sign in 16 of the 16 of 0.3 eV or more) and 0.42 eV (42% of a typical shift of 1 eV) in 38 lines counted from another element's or from a metal's Fermi level. Our marks are 25% with nine right signs in ten for each of the first two groups, and 0.5 eV for the third. By those, the first misses. Without GeO₂'s values, whose miss led us to change Ge's PAW file, the first group was 0.29 eV (26.6%) off, and the first misses. 49 more measured values have no calculated one. A measured peak's assignment to a bonding is itself often inferred, and some were measured on another shell, as Ga's and Ge's 3d. Of the shifts in the first two groups, O's 12 were 0.50 eV (32.1%) off. As a test of the frozen core, HSE06's shifts between gas molecules were set against all-electron ΔSCF in PySCF: N 1s was, on average over 5 shifts, 0.07 eV (2%) off; Hf 4f was, on average over 3 shifts, 0.29 eV (21%) too large; Ti 2p was, in one shift, 0.29 eV (7%) too large; O 1s was, on average over 15 shifts, 0.02 eV (1%) off. The oxide's binding energies include this model's interface dipole, and are probably too high: against 18 measurements, such stacks' barriers for electrons in our DFT code's HSE06 were 0.8 eV off on average (25%) with oxidised interfaces and 1.3 eV (42%) with stoichiometric ones, mostly too low. In r²SCAN, in two stacks on Ru, a 4 × 4 mesh of k-points lowered the metal's line by 0.12 to 0.13 eV, which can be most of a metal atom's shift, and six of the oxide's by up to 0.06 eV (6% of a shift of 1 eV). In four stacks, twice the area moved eight of the oxide's lines by −0.07 to +0.12 eV. It raised most those whose hole draws part of an electron into the oxide, as happens where the barrier is low. ", "notes": ["With the defect, N277 lies 1.9 Å from the site of O105, on which it was put.", "No value is given where the hole and its periodic images pull an empty level of the oxide down to the Fermi level, and so draw electrons from the metal, which sudden photoemission need not do. That is so in r²SCAN, LAK and PBEsol for Hf137 in the clean stack and Hf140 in the clean stack.", "A hole within 3.5 Å of the metal can take much of an electron from it. Its value is then that of this well-screened state, which lies up to about 1 eV under the poorly screened one, may hold only part of the line's intensity, and doesn't count in a mean line. That is so in r²SCAN, LAK and PBEsol for Hf258 in the clean stack, Hf115 in the clean stack and Hf115 with the defect.", "With spin, our DFT code's r²SCAN gives some of the clean stack's atoms moments of up to 0.7 μB, which these runs lack."], "conventions": "A shift is positive where the binding energy is higher, and counts from a layer's mean line in the clean stack: Hf 4f and O 1s from that of the monoclinic HfO₂(001) and Ti 2p from that of the electrode. A mean line is that of the layer's regular inner atoms, with their mean initial state and the mean screening of up to three of them. In the oxide they are those 3 to 5.5 Å from the metal, which screens them more than it would a thick film, and so unevenly that this zero is uncertain by a few tenths of an eV. A shift's initial-state part is that of the core's Kohn–Sham level in the ground state, and its final-state part is the rest, which comes from how the hole is screened. Each binding energy is calculated as a difference from the same line in a gas, and put on an absolute scale by the measured N 1s at 405.56 eV in NH₃ (as given in Huang, J. Chem. Theory Comput., 20, 7990, 2024), Ti 2p₃/₂ at 465.4 eV in TiCl₄ (as given in Kahk, Faraday Discuss., 236, 364, 2022) and O 1s at 539.9 eV in H₂O (as given in Huang, J. Chem. Theory Comput., 20, 7990, 2024). A shift uses no measured value. Bader charges are our DFT code's, in r²SCAN, without the hole. Atoms keep their numbers in the clean stack. A depth counts from the plane that divides two layers, which an interface's own atoms can lie on either side of. Added atoms follow the last. A change is an atom's binding energy with the defect, less its own in the clean stack. Places in Å count from the defect's centre, with z across the layers.", "mean_lines_of_the_clean_stack": [{"line": "Ti 2p", "layer": "electrode", "inner_atoms": 10, "of_which_a_hole_counts_in_the_mean": 1, "shift_eV": "the zero", "Ti 2p₃/₂ binding energy from the Fermi level, eV": {"r²SCAN": 454.18, "LAK": 454.11, "PBEsol": 454.59}, "standard_deviation_of_their_initial_state_shifts_in_PBEsol_eV": 0.14}, {"line": "Hf 4f", "layer": "monoclinic HfO₂(001)", "inner_atoms": 15, "of_which_a_hole_counts_in_the_mean": 0, "shift_eV": "the zero", "standard_deviation_of_their_initial_state_shifts_in_PBEsol_eV": 0.2}, {"line": "O 1s", "layer": "monoclinic HfO₂(001)", "inner_atoms": 40, "of_which_a_hole_counts_in_the_mean": 3, "shift_eV": "the zero", "O 1s binding energy from the Fermi level, eV": {"r²SCAN": 531.75, "LAK": 531.73, "PBEsol": 531.76}, "standard_deviation_of_their_initial_state_shifts_in_PBEsol_eV": 0.21, "part of the line that is screening by the other layers, in the continuum model, eV": -0.27}], "the_same_atoms_in_the_clean_stack": [{"atom": "Hf115", "place": "3.1 Å into the monoclinic HfO₂(001) from the electrode's outer plane at interface 1", "bonds_angstrom": {"O105": 2.004, "O121": 2.039, "O100": 2.065, "O135": 2.13, "O130": 2.175, "O124": 2.176}, "bader_charge": 2.65, "Hf 4f binding energy from the Fermi level, less that of gaseous HfF₄ from the vacuum, eV": {"r²SCAN": -8.39, "LAK": -8.23, "PBEsol": -8.41}, "its_gain_of_electrons_with_the_hole_in_r²SCAN": 0.7}, {"atom": "Ti95", "place": "in the electrode's outer plane at interface 1", "bonds_angstrom": {"O105": 1.96, "C80": 2.14, "Al93": 2.648, "Al94": 2.735, "Al87": 2.911, "Al96": 3.109}, "bader_charge": 1.27, "Ti 2p shift, eV": {"r²SCAN": 0.45, "LAK": 0.49, "PBEsol": 0.4}, "parts_of_PBEsol's_shift_eV": {"initial_state": 0.5, "final_state": -0.1}, "Ti 2p₃/₂ binding energy from the Fermi level, eV": {"r²SCAN": 454.63, "LAK": 454.61, "PBEsol": 454.98}}, {"atom": "O121", "place": "3.4 Å into the monoclinic HfO₂(001) from the electrode's outer plane at interface 1", "bonds_angstrom": {"Hf115": 2.039, "Hf107": 2.041, "Hf141": 2.122}, "bond_angles_degrees": [107, 110, 143], "bader_charge": -1.36, "O 1s shift, eV": {"r²SCAN": -0.43, "LAK": -0.47, "PBEsol": -0.38}, "parts_of_PBEsol's_shift_eV": {"initial_state": -0.22, "final_state": -0.16}, "O 1s binding energy from the Fermi level, eV": {"r²SCAN": 531.32, "LAK": 531.26, "PBEsol": 531.38}, "its_gain_of_electrons_with_the_hole_in_r²SCAN": 0.0}], "with_the_defect": [{"place": "1.7 Å into the monoclinic HfO₂(001) from the electrode's outer plane at interface 1", "new_bonds_angstrom": {"Al87–N277": 1.93, "Ti95–N277": 2.23, "Hf111–O135": 2.55, "Hf111–N277": 2.05, "Hf115–N277": 2.06}, "atoms_with_a_hole": [{"atom": "N277", "which": "added", "place": "1.7 Å into the monoclinic HfO₂(001) from the electrode's outer plane at interface 1", "bonds_angstrom": {"Al87": 1.929, "Hf111": 2.053, "Hf115": 2.064, "Ti95": 2.231}, "bader_charge": -2.01, "N 1s binding energy from the Fermi level, eV": {"r²SCAN": 396.59, "LAK": 396.45, "PBEsol": 396.82}, "its_gain_of_electrons_with_the_hole_in_r²SCAN": -0.01}, {"atom": "Hf115", "which": "bonded to the added N", "place": "2.9 Å into the monoclinic HfO₂(001) from the electrode's outer plane at interface 1", "bonds_angstrom": {"N277": 2.064, "O100": 2.09, "O121": 2.091, "O124": 2.138, "O135": 2.177, "O130": 2.414}, "bader_charge": 2.39, "Hf 4f binding energy from the Fermi level, less that of gaseous HfF₄ from the vacuum, eV": {"r²SCAN": -8.97, "LAK": -8.83, "PBEsol": -8.92}, "its_gain_of_electrons_with_the_hole_in_r²SCAN": 0.58, "change_eV": {"r²SCAN": -0.59, "LAK": -0.6, "PBEsol": -0.51}, "parts_of_PBEsol's_change_eV": {"initial_state": -0.44, "final_state": -0.07}}, {"atom": "Ti95", "which": "bonded to the added N", "place": "in the electrode's outer plane at interface 1", "bonds_angstrom": {"C80": 2.23, "N277": 2.231, "Al93": 2.676, "Al94": 2.848, "Al96": 2.941, "Hf109": 3.204}, "bader_charge": 1.07, "Ti 2p shift, eV": {"r²SCAN": 0.35, "LAK": 0.4, "PBEsol": 0.29}, "parts_of_PBEsol's_shift_eV": {"initial_state": 0.42, "final_state": -0.13}, "Ti 2p₃/₂ binding energy from the Fermi level, eV": {"r²SCAN": 454.53, "LAK": 454.51, "PBEsol": 454.88}, "change_eV": {"r²SCAN": -0.1, "LAK": -0.1, "PBEsol": -0.1}, "parts_of_PBEsol's_change_eV": {"initial_state": -0.09, "final_state": -0.01}}, {"atom": "O121", "which": "2.9 Å from the defect's centre", "place": "3.4 Å into the monoclinic HfO₂(001) from the electrode's outer plane at interface 1", "bonds_angstrom": {"Hf107": 2.014, "Hf115": 2.091, "Hf141": 2.118}, "bond_angles_degrees": [108, 111, 140], "bader_charge": -1.34, "O 1s shift, eV": {"r²SCAN": -0.58, "LAK": -0.61, "PBEsol": -0.52}, "parts_of_PBEsol's_shift_eV": {"initial_state": -0.38, "final_state": -0.14}, "O 1s binding energy from the Fermi level, eV": {"r²SCAN": 531.16, "LAK": 531.12, "PBEsol": 531.24}, "its_gain_of_electrons_with_the_hole_in_r²SCAN": 0.0, "change_eV": {"r²SCAN": -0.15, "LAK": -0.14, "PBEsol": -0.13}, "parts_of_PBEsol's_change_eV": {"initial_state": -0.16, "final_state": 0.03}}], "near_atoms_angstrom": {"N277": [0.0, 0.0, 0.0], "Al87": [-1.04, -0.21, -1.61], "Hf111": [-0.5, 1.59, 1.19], "Hf115": [0.63, -1.53, 1.23], "Ti95": [1.73, -0.04, -1.41], "O135": [0.2, -0.18, 2.88], "O121": [-1.37, -1.88, 1.73], "O100": [0.59, -3.22, 0.0], "O126": [-2.14, 1.02, 2.31], "O120": [1.01, 2.65, 1.82], "O101": [-1.32, 3.15, 0.26], "Ti81": [-1.03, 2.86, -1.64], "Al93": [1.72, 2.59, -1.88], "O124": [2.48, -1.36, 2.29], "O97": [-3.59, -0.72, 0.2], "Al96": [1.66, -2.97, -1.57], "Ti67": [0.24, 1.16, -3.71]}, "PBEsol's initial-state changes of the near atoms' lines, with no hole, eV": {"Al87 2p": 0.07, "Hf111 4f": -0.33, "Hf115 4f": -0.44, "Ti95 2p": -0.09, "O135 1s": 0.07, "O121 1s": -0.16, "O100 1s": 0.03, "O126 1s": -0.1, "O120 1s": -0.16, "O101 1s": -0.15, "Ti81 2p": 0.11, "Al93 2p": -0.09, "O124 1s": 0.22, "O97 1s": -0.05, "Al96 2p": 0.06, "Ti67 2p": 0.0}}], "agreement_of_the_functionals_on_the_changes": {"margin": 0.1, "all methods": {"on_each_atom's_sign": {"agree": 2, "disagree": 0, "too_close_to_tell": 1}, "on_each_pair's_order": {"agree": 2, "disagree": 0, "too_close_to_tell": 1}}, "LAK against r²SCAN": {"on_each_atom's_sign": {"agree": 2, "disagree": 0, "too_close_to_tell": 1}, "on_each_pair's_order": {"agree": 2, "disagree": 0, "too_close_to_tell": 1}, "mean_difference": 0.0, "mean_absolute_difference_as_percent_of_the_mean_size": 2.4, "mean_absolute_difference_in_changes_between_atoms_as_percent_of_their_mean_size": 4.1}, "PBEsol against r²SCAN": {"on_each_atom's_sign": {"agree": 2, "disagree": 0, "too_close_to_tell": 1}, "on_each_pair's_order": {"agree": 2, "disagree": 0, "too_close_to_tell": 1}, "mean_difference": 0.0333, "mean_absolute_difference_as_percent_of_the_mean_size": 11.9, "mean_absolute_difference_in_changes_between_atoms_as_percent_of_their_mean_size": 16.3}}, "median minutes for one hole on 32 CPUs, with each functional starting from the last one's orbitals": {"PBEsol": 27.8, "r²SCAN": 15.5, "LAK": 19.1}, "run_times": ["single points of the ground state in VASP, in PBEsol, then r²SCAN, then LAK, 2 runs (276 atoms): 3,251 to 4,278 s each on 32 vCPUs (AMD EPYC, Intel Xeon).", "single points with a core hole in VASP, in PBEsol, then r²SCAN, then LAK, 14 runs (276 atoms): 1,902 to 8,009 s each on 32 vCPUs (AMD EPYC, Intel Xeon)."]}